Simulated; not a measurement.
{"material": "amorphous SiO₂/largely crystalline HfO₂ with an oxide layer of 50% Al and 50% Eu", "family": "dipole layers between amorphous silica and largely crystalline hafnia", "design": {"dopant": "Eu", "codopant": "Al", "share": 50}, "added_cations_1e14_per_cm2": {"Al": 3.63, "Eu": 3.63}, "method": "Learned potentials made this structure. NEP89 quenched the two films, and PET-MAD relaxed them, and then, with every mass set to 25 u, melted the middle of the stack at 5000 K, held it at 3200 K for 4.5 ps, cooled it to 1400 K in 9 ps and then to 100 K, and relaxed it. r²SCAN in VASP at 420 eV (PAW, Γ point, dipole correction) then relaxed it for up to 12 steps, towards 0.12 eV/Å. Atoms tagged 0 stayed where the potentials put them, and those tagged 2 moved as one body. A threshold shift is the vacuum step of a blank, which is the same stack with a layer of HfO₂, less this stack's. The learned potential is poor for open 4f shells, so it melted Y in place of Eu, and only the DFT relaxation tells the two apart. There Eu is trivalent, with its 4f electrons held in the core, so their levels are left out of the gap. Our DFT code has no PAW file of Eu, Gd or Yb with 4f in the core, so VASP calculated these cells. The undoped ones are our DFT code's.", "check_against_measurements": "This method missed its check: for six elements, differences between mean shifts were 0.32 V off, where 0.25 was allowed and predicting no change gives 0.44. That supports a large change's direction, and not its size. The other quantities are unchecked. Measured with Al alone, in other stacks: +40 mV for each 10¹⁴/cm² (Suarez-Segovia et al., IEEE Electron Device Letters), and +0.12 V for 0.56 nm of its oxide (Zheng et al., IEEE Transactions on Electron Devices, 2022). No measured shift was compared for Eu.", "limits": "There is no silicon channel, gate metal or fixed charge, and the layer was put at the interface by hand. The potentials have no explicit long-range electrostatics. PET-MAD's energies favour large dipoles more than r²SCAN's do, so it probably exaggerates differences between layers. The slab's free faces can set its gap. The melt's height is fixed by an assumed volume for each oxide, which the added thickness mostly repeats.", "note": "This is one small glass. Its step scatters from glass to glass by 0.6 to 1.2 V, depending on the layer, so only the mean of many is a prediction. A state's shares are of its weight inside VASP's PAW spheres, and another division would give other shares.", "zero_of_the_shifts": "The blank only adds HfO₂ to HfO₂, which should shift nothing, yet its vacuum step lies 0.26 ± 0.05 V from that of the stack with no layer, for an unknown cause. So the zero of these shifts is unsure by about that much, and those from the blank were mostly more negative than the measured ones. This layer's mean shift is negative from the blank and positive from the stack with no layer, so the calculation doesn't show which way it moves a threshold.", "threshold_shift_of_all_cells_V": {"mean": -0.202, "standard_error": 0.072, "cells": 128, "mean_from_the_stack_with_no_layer": 0.062}, "r2SCAN": {"vacuum_step_hafnia_less_silica_eV": 0.64, "slab_gap_eV": 3.398, "highest_filled_state_shares": {"O": 0.95, "Si": 0.0, "Hf": 0.05, "Eu": 0.0, "Al": 0.0}, "lowest_empty_state_shares": {"O": 0.44, "Si": 0.37, "Hf": 0.0, "Eu": 0.19, "Al": 0.0}, "threshold_shift_V": -2.248, "largest_force_left_eV_per_angstrom": 0.089, "dopants": {"Al": {"effective_coordination_number": 4.17, "oxygen_bond_angstrom": 1.787, "share_of_its_oxygens_on_Si": 0.5, "share_of_its_oxygens_on_Hf": 0.61}, "Eu": {"effective_coordination_number": 3.72, "oxygen_bond_angstrom": 2.218, "share_of_its_oxygens_on_Si": 0.69, "share_of_its_oxygens_on_Hf": 0.31}}, "Si_O_Si_bridges": 39, "oxygens_on_one_Si": 18, "O_O_bonds": 0}, "structure_from_the_learned_potentials": {"cell_angstrom": [10.5, 10.5, 29.0], "elements": "O O O Si O Si O Si O O O Si Si O Si O Si O O Si O O O Si Si O O O Si Si O Si O Si O Si O Si O Si O O Si O Si O O O O Si O O O O O O O O O O Si O Si O Si O O O O O Si O Hf Hf O Hf O O O O O O Hf O Hf Hf O Hf O Hf O O O O O Hf Hf Hf O O Hf O Hf O O O O Hf Hf O O O Hf O O O Hf O O Hf O O O Hf O O O O O O Hf O Hf O O O Hf O O Hf O O Hf O Eu O O O O O O O O O Al Al O O Al O Eu Al Eu Eu", "tags": "11101001101000111110100100000011100101010110010010110101001111001000111022211212212212111122111211121212112121212212112221222121211121221212122111111111111111111111", "positions_angstrom": [[2.613, 5.744, 10.027], [2.143, 5.771, 12.707], [4.554, 0.829, 9.968], [3.048, 6.274, 8.558], [5.634, 6.039, 10.197], [3.704, 4.766, 6.093], [3.866, 1.414, 7.603], [3.265, 6.084, 13.885], [2.749, 0.554, 12.069], [5.513, 8.206, 5.478], [6.268, 4.931, 15.701], [8.765, 9.824, 6.411], [5.03, 0.634, 8.42], [2.208, 0.648, 5.654], [3.52, 10.342, 10.874], [9.572, 5.155, 14.172], [5.642, 7.254, 9.102], [6.653, 0.052, 11.337], [8.459, 1.484, 9.952], [8.962, 6.721, 6.602], [6.818, 7.541, 20.062], [8.94, 5.704, 7.882], [10.147, 10.12, 5.566], [3.68, 8.128, 16.044], [7.987, 1.631, 8.397], [7.657, 6.452, 5.631], [0.04, 3.918, 9.039], [5.44, 9.821, 7.528], [5.764, 9.775, 5.921], [8.961, 4.293, 8.678], [2.834, 7.245, 14.948], [6.118, 9.055, 11.269], [0.845, 1.41, 9.548], [3.611, 1.467, 6.003], [2.461, 5.691, 5.49], [6.457, 6.422, 16.226], [8.666, 0.412, 7.6], [7.617, 1.322, 11.33], [1.766, 6.825, 7.737], [1.062, 10.27, 9.276], [6.324, 6.992, 7.675], [7.988, 4.473, 9.948], [2.472, 4.833, 11.426], [6.371, 1.542, 8.47], [6.106, 6.777, 6.07], [7.171, 5.296, 12.362], [8.414, 3.063, 7.748], [5.112, 5.533, 5.667], [2.59, 9.807, 9.686], [1.471, 6.856, 6.128], [6.318, 8.573, 9.731], [0.099, 9.65, 10.384], [4.819, 0.511, 5.326], [3.926, 4.117, 11.587], [8.879, 8.308, 7.007], [6.733, 2.742, 11.401], [3.632, 4.993, 7.713], [3.628, 3.132, 5.68], [4.513, 9.22, 11.543], [1.323, 3.681, 11.216], [9.426, 3.608, 13.821], [3.481, 4.765, 14.777], [1.202, 9.896, 6.073], [1.726, 8.403, 5.593], [7.757, 4.077, 11.509], [1.096, 9.805, 7.677], [4.09, 7.516, 8.756], [7.354, 10.024, 5.594], [9.099, 3.567, 12.174], [2.712, 3.119, 9.17], [1.219, 2.999, 9.714], [10.402, 6.494, 5.86], [4.12, 9.392, 23.24], [9.376, 9.387, 23.252], [5.266, 0.638, 23.674], [2.911, 9.224, 19.334], [4.235, 4.014, 19.634], [0.34, 2.386, 21.855], [8.511, 0.996, 12.627], [5.592, 5.89, 21.855], [5.262, 4.141, 23.669], [0.962, 9.498, 18.598], [4.116, 5.888, 23.239], [8.122, 2.387, 21.669], [6.329, 2.991, 16.023], [1.458, 0.638, 22.137], [0.322, 0.822, 16.55], [0.638, 4.122, 18.228], [0.096, 2.491, 13.885], [0.369, 7.597, 18.252], [0.343, 9.388, 21.857], [8.118, 5.89, 21.668], [2.078, 2.442, 18.169], [2.736, 2.102, 15.219], [4.084, 0.319, 19.165], [1.452, 7.637, 22.133], [8.136, 6.023, 19.503], [3.419, 2.137, 19.602], [9.864, 5.659, 18.454], [2.826, 0.643, 23.613], [2.971, 3.759, 16.347], [0.02, 7.633, 23.667], [3.171, 5.662, 19.6], [5.262, 7.639, 23.67], [4.603, 6.516, 13.12], [6.834, 0.737, 20.089], [8.081, 0.639, 23.63], [10.239, 9.632, 15.349], [4.117, 2.388, 23.242], [7.411, 2.531, 17.542], [2.865, 5.885, 21.65], [1.756, 0.771, 20.096], [1.454, 4.136, 22.135], [2.871, 9.399, 21.652], [4.234, 7.48, 19.369], [5.598, 9.391, 21.86], [7.967, 2.282, 19.388], [7.362, 4.196, 19.934], [2.823, 4.14, 23.608], [9.374, 2.384, 23.252], [0.337, 5.886, 21.852], [1.696, 7.414, 19.918], [8.077, 7.639, 23.625], [6.708, 4.139, 22.151], [0.019, 4.135, 23.669], [0.856, 3.53, 16.289], [2.87, 2.386, 21.651], [1.224, 0.158, 14.326], [2.823, 7.64, 23.602], [9.067, 0.409, 18.928], [7.782, 9.49, 19.483], [10.347, 7.975, 16.405], [9.372, 5.885, 23.251], [6.486, 9.176, 18.107], [8.076, 4.138, 23.625], [8.126, 9.396, 21.669], [0.447, 0.948, 18.523], [0.024, 0.636, 23.672], [1.573, 4.333, 20.049], [6.712, 0.64, 22.154], [7.387, 7.282, 15.287], [5.596, 2.389, 21.861], [6.707, 7.64, 22.152], [2.319, 5.334, 17.742], [3.785, 0.602, 14.177], [6.76, 7.901, 12.185], [9.929, 2.746, 19.022], [4.632, 2.927, 16.998], [4.193, 9.443, 15.317], [2.815, 8.425, 17.376], [9.916, 8.841, 13.475], [5.008, 7.212, 16.628], [8.508, 10.485, 15.243], [9.2, 7.943, 19.261], [0.982, 1.893, 15.276], [5.743, 7.671, 18.488], [5.995, 1.456, 14.585], [8.142, 2.892, 14.615], [5.83, 6.343, 11.98], [6.894, 6.346, 17.852], [4.633, 3.465, 9.796], [7.742, 1.161, 14.286], [8.65, 7.011, 13.659], [0.234, 0.142, 12.368]]}, "structure_after_r2SCAN": {"cell_angstrom": [10.5, 10.5, 29.0], "elements": "O O O Si O Si O Si O O O Si Si O Si O Si O O Si O O O Si Si O O O Si Si O Si O Si O Si O Si O Si O O Si O Si O O O O Si O O O O O O O O O O Si O Si O Si O O O O O Si O Hf Hf O Hf O O O O O O Hf O Hf Hf O Hf O Hf O O O O O Hf Hf Hf O O Hf O Hf O O O O Hf Hf O O O Hf O O O Hf O O Hf O O O Hf O O O O O O Hf O Hf O O O Hf O O Hf O O Hf O Eu O O O O O O O O O Al Al O O Al O Eu Al Eu Eu", "tags": "11101001101000111110100100000011100101010110010010110101001111001000111022211212212212111122111211121212112121212212112221222121211121221212122111111111111111111111", "positions_angstrom": [[2.647, 5.727, 10.03], [2.185, 5.774, 12.714], [4.561, 0.813, 9.959], [3.048, 6.274, 8.558], [5.666, 6.054, 10.21], [3.704, 4.766, 6.093], [3.866, 1.414, 7.603], [3.329, 6.056, 13.889], [2.773, 0.574, 12.019], [5.513, 8.206, 5.478], [6.366, 4.858, 15.669], [8.765, 9.824, 6.411], [5.03, 0.634, 8.42], [2.208, 0.648, 5.654], [3.531, 10.324, 10.847], [9.738, 5.066, 14.147], [5.649, 7.264, 9.11], [6.639, 0.069, 11.34], [8.455, 1.476, 9.949], [8.962, 6.721, 6.602], [6.916, 7.503, 20.015], [8.94, 5.704, 7.882], [10.147, 10.12, 5.566], [3.81, 8.086, 16.013], [7.987, 1.631, 8.397], [7.657, 6.452, 5.631], [0.04, 3.918, 9.039], [5.44, 9.821, 7.528], [5.764, 9.775, 5.921], [8.961, 4.293, 8.678], [2.905, 7.216, 14.949], [6.135, 9.061, 11.266], [0.856, 1.406, 9.538], [3.611, 1.467, 6.003], [2.461, 5.691, 5.49], [6.538, 6.343, 16.217], [8.666, 0.412, 7.6], [7.638, 1.313, 11.346], [1.766, 6.825, 7.737], [1.063, 10.26, 9.274], [6.324, 6.992, 7.675], [8.007, 4.455, 9.96], [2.486, 4.824, 11.442], [6.371, 1.542, 8.47], [6.106, 6.777, 6.07], [7.244, 5.293, 12.362], [8.414, 3.063, 7.748], [5.112, 5.533, 5.667], [2.6, 9.796, 9.658], [1.471, 6.856, 6.128], [6.335, 8.588, 9.718], [0.103, 9.627, 10.362], [4.819, 0.511, 5.326], [3.927, 4.08, 11.598], [8.879, 8.308, 7.007], [6.769, 2.739, 11.429], [3.632, 4.993, 7.713], [3.628, 3.132, 5.68], [4.518, 9.197, 11.511], [1.33, 3.687, 11.209], [9.541, 3.526, 13.811], [3.554, 4.733, 14.762], [1.202, 9.896, 6.073], [1.726, 8.403, 5.593], [7.811, 4.055, 11.53], [1.096, 9.805, 7.677], [4.09, 7.516, 8.756], [7.354, 10.024, 5.594], [9.154, 3.513, 12.166], [2.708, 3.123, 9.148], [1.222, 2.996, 9.712], [10.402, 6.494, 5.86], [4.227, 9.355, 23.178], [9.484, 9.35, 23.19], [5.374, 0.602, 23.612], [3.006, 9.204, 19.288], [4.315, 3.987, 19.573], [0.447, 2.35, 21.793], [8.54, 0.965, 12.623], [5.699, 5.854, 21.793], [5.37, 4.105, 23.607], [1.057, 9.457, 18.542], [4.223, 5.852, 23.177], [8.23, 2.35, 21.607], [6.422, 2.93, 16.03], [1.565, 0.602, 22.075], [0.412, 0.794, 16.528], [0.726, 4.088, 18.195], [0.2, 2.384, 13.836], [0.439, 7.563, 18.244], [0.45, 9.352, 21.795], [8.225, 5.854, 21.606], [2.163, 2.418, 18.125], [2.84, 2.093, 15.208], [4.165, 0.297, 19.127], [1.56, 7.601, 22.071], [8.231, 5.979, 19.467], [3.499, 2.11, 19.556], [9.958, 5.622, 18.445], [2.934, 0.607, 23.551], [3.064, 3.728, 16.344], [0.127, 7.596, 23.605], [3.264, 5.631, 19.556], [5.369, 7.602, 23.608], [4.651, 6.489, 13.096], [6.944, 0.701, 20.036], [8.188, 0.602, 23.568], [10.417, 9.594, 15.367], [4.224, 2.352, 23.18], [7.508, 2.477, 17.533], [2.972, 5.848, 21.588], [1.853, 0.739, 20.041], [1.561, 4.1, 22.073], [2.978, 9.363, 21.59], [4.322, 7.445, 19.328], [5.705, 9.355, 21.798], [8.095, 2.239, 19.371], [7.48, 4.154, 19.889], [2.93, 4.103, 23.546], [9.482, 2.348, 23.19], [0.445, 5.849, 21.79], [1.789, 7.374, 19.852], [8.184, 7.603, 23.563], [6.815, 4.103, 22.089], [0.126, 4.099, 23.608], [0.945, 3.49, 16.251], [2.977, 2.35, 21.589], [1.408, 0.111, 14.362], [2.93, 7.604, 23.54], [9.18, 0.366, 18.917], [7.873, 9.457, 19.441], [10.454, 7.912, 16.372], [9.479, 5.848, 23.189], [6.596, 9.116, 18.055], [8.184, 4.101, 23.563], [8.234, 9.36, 21.607], [0.541, 0.907, 18.495], [0.131, 0.599, 23.61], [1.668, 4.298, 19.994], [6.819, 0.603, 22.092], [7.471, 7.213, 15.286], [5.704, 2.352, 21.799], [6.814, 7.603, 22.09], [2.411, 5.288, 17.701], [3.896, 0.566, 14.144], [6.799, 7.922, 12.174], [10.036, 2.703, 18.968], [4.727, 2.9, 16.972], [4.379, 9.346, 15.232], [2.967, 8.462, 17.333], [10.115, 8.826, 13.49], [5.094, 7.132, 16.603], [8.677, 10.413, 15.191], [9.28, 7.912, 19.218], [1.096, 1.865, 15.276], [5.844, 7.622, 18.466], [6.123, 1.419, 14.592], [8.276, 2.833, 14.632], [5.914, 6.358, 12.002], [6.979, 6.278, 17.831], [4.684, 3.517, 9.764], [7.857, 1.108, 14.312], [8.845, 6.986, 13.708], [0.321, 0.181, 12.397]]}, "run_times": ["melt and quench of 2 cells with the learned potential PET-MAD, 64 runs (164 atoms): 2,429 to 6,359 s each on 4 vCPUs (AMD EPYC, Intel Xeon).", "r²SCAN relaxation in VASP, 128 runs (164 atoms): 1,006 to 4,947 s each on 16 vCPUs (AMD EPYC, Intel Xeon).", "HSE06 single point in VASP, 4 runs (164 atoms): 1,212 to 1,855 s each on 16 vCPUs (AMD EPYC)."]}